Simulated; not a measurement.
{"formula": "Pd2Ag3Au", "space_group": "P-3m1", "property": "Mössbauer parameters", "of": {"nucleus": "197Au"}, "method": {"name": "r²SCAN", "program": "dft", "known_error": "Those of linear gold(I) were 11 to 38% too small, and those of square-planar gold(III) up to 1.9 mm/s off, most of all where the measured one is near zero."}, "notes": ["Spin–orbit coupling is left out, which can move the gradients at and beside Au. In our tests it moved some heavy elements' by next to nothing, and Bi's in Bi₂Se₃ by over half."], "caution": "The crystal's structure or ground state is in some doubt; see the notes after the results.", "values": {"sites": {"Au": {"isomer_shift_mm_per_s": null, "quadrupole_splitting_mm_per_s": -0.34, "Vzz_1e21_V_per_m2": -3.16, "asymmetry": 0, "Vzz_axis": "along c"}}}, "structure": {"cell": {"a": 5.716, "c": 6.963}, "sites": [["Pd", "1a", 0, 0, 0], ["Pd", "3e", 0.5, 0, 0], ["Ag", "6i", 0.1668, 0.8332, 0.3296], ["Au", "2d", "1/3", "2/3", 0.674]], "relaxed_in": "r²SCAN", "starting_structure": "a calculated one from the Alexandria database"}, "ground_state": {"method": "r²SCAN", "program": "dft", "energy_above_hull_meV_per_atom": 19, "magnetic_order": "none"}, "notes_on_the_results": {"notes": ["The parameters are for atoms at rest. Velocities are for the γ ray of 77.3 keV. The splitting has the sign of eQVzz, for the ground level's tabulated quadrupole moment Q of +547 mb (Stone, IAEA, INDC(NDS)-0833, 2021).", "At Au the isomer shift comes out as +1.22 mm/s.", "By Löwdin's projections in the DFT code, Au's d orbitals hold 9.78 electrons, and dxy + dx²−y² − (dxz + dyz)/2 − dz² is +0.01, with z along the axis of Vzz. These counts move charge from anions to cations, so they compare only between sites with like neighbours, and to about 0.03 electron. A positive imbalance makes Vzz more positive, but uneven p orbitals, which aren't counted, often outweigh it.", "The isomer shift is against a source in Pt, from the density at the nucleus by a straight line that is fitted to the measured shifts of 12 sites. It misses those by nearly a fifth of their range, so the shift isn't given as a value.", "The remaining notes are on the crystal's structure and ground state.", "Another structure of this formula, one from Alexandria in space group Cmmm, lies 14 meV per atom below the crystal."]}, "run_times": {"this_property": ["r²SCAN single point with electric field gradients (12 atoms, 972 k-points): 2.3 min on 4 vCPUs (Intel Xeon).", "r²SCAN single point with electric field gradients on a coarser k-mesh as a check (12 atoms, 525 k-points): 53 s on 4 vCPUs (Intel Xeon).", "r²SCAN single point (12 atoms, 525 k-points): 50 s on 4 vCPUs (Intel Xeon).", "Together these used 16 vCPU-minutes."]}}